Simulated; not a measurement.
{"title": "H• breaking the Ge–Ge back bond of (*Ge)₂(*GeBr)GeBr, on Ge(100)-(2×1), with one Br on each dimer atom", "sort": "a radical's attack on a back bond", "process": "chemical etching, by neutral molecules or atoms in a vacuum, with no ions, light or solvent", "equation": "(*Ge)₂(*GeBr)GeBr + H(g) → (*Ge)(*GeBr)GeHBr + *Ge•", "notation": "A star marks an atom that is bound to the rest of the solid, a dot a dangling bond, and (g) one molecule or atom in the gas.", "surface": "Ge(100)-(2×1), with one Br on each dimer atom. It was made from the H-ended face, with Br in place of each H.", "molecules": ["H, hydrogen atom"], "series": [{"series": "A radical breaks one of a surface atom's bonds (the surface: Ge(100)-(2×1), with one Br on each dimer atom; the site: 1; the bond: to *Ge (a back bond); the atom's end groups: Br; the atom's bonds to the solid: 3; the atom that the radical attacks: the reacting one)", "what_changes": "the etchant", "here": "H"}, {"series": "A radical breaks one of a surface atom's bonds (the etchant: H; the surface: Ge(100)-(2×1), with one Br on each dimer atom; the site: 1; the atom's end groups: Br; the atom's bonds to the solid: 3; the atom that the radical attacks: the reacting one; the kind of bond: one to the solid)", "what_changes": "the bond", "here": "to *Ge (a back bond)"}, {"series": "A radical breaks one of a surface atom's bonds (the etchant: H; the atom's end groups: Br; the atom's bonds to the solid: 3; the atom that the radical attacks: the reacting one; the kind of bond: one to the solid)", "what_changes": "the surface and its site, and where an atom has unlike bonds the one that breaks", "here": "Ge(100)-(2×1), with one Br on each dimer atom; site 1; (*Ge)₂(*GeBr)GeBr; bond to *Ge (a back bond)"}, {"series": "A radical breaks one of a surface atom's bonds (the etchant: H; the surface: Ge(100)-(2×1), with one Br on each dimer atom; the site: 1; the atom's end groups at first: Br; the atom that the radical attacks: the reacting one; the kind of bond: one to the solid; the earlier steps' gas: Br₂)", "what_changes": "the number of earlier steps on that atom, and where an atom has unlike bonds the one that breaks", "here": "0, (*Ge)₂(*GeBr)GeBr, bond to *Ge (a back bond)"}, {"series": "A radical breaks one of a surface atom's bonds (the etchant: H; the surface: Ge(100)-(2×1), with one X on each dimer atom; the site: 1; the bond: to *Ge (a back bond); the atom's end groups: X; the atom's bonds to the solid: 3; the atom that the radical attacks: the reacting one)", "what_changes": "the halogen X", "here": "Br"}], "method": {"slab": "The slab was cut from the bulk crystal, with 7 atomic layers and an H-capped back. The lowest 2 layers and their H are held. For this record DFT relaxed all but the 32 held atoms of the slab's 80 (Ge₅₆H₁₆Br₈), in a periodic cell of 11.31 by 11.31 Å at 90° (1.28 nm²) that is 27.5 Å high. The cell's sides and the held atoms' places were set beforehand, with our DFT code, another plane-wave PAW code.", "dft": "Plane-wave PAW DFT in VASP 6.6.1, with a cutoff of 500 eV, a 2×2 mesh of k-points shifted from Γ by 0.5 and 0.5 of a step, Gaussian smearing of 0.01 eV and a dipole correction. Each gas is one molecule in a box, at the same cutoff. The PAW datasets are VASP's Br_GW, Ge_GW, Ge_d and H_GW, whose projectors are applied in real space on slabs. Of an element's two, the one with the d shell as valence is for its atoms in the bonds that the search named, those that leave, those bound to N, O or F before the step, and a gas's. Structures were converged on r²SCAN+rVV10's own forces, to 0.03 eV/Å unless a doubt says otherwise, by our optimiser, in which a learned potential only chooses the next point. Each energy is then a single point from a fresh start, with its total moment held at a whole number. Where a closed shell on a slab had orbitals that polarise easily, or a narrow gap, a start with opposed moments was tried too, and a triplet if that won, if the gap was narrow or, in r²SCAN+rVV10, if one atom had filled and empty levels close together. A molecule with a small gap was tried at other total moments. Other methods began from r²SCAN+rVV10's moments, and on a slab kept an open shell's total. The lowest state is given, and that search can miss a lower one. The values in HSE06-D3(BJ), rev-vdW-DF2 and RPBE are such single points on r²SCAN+rVV10's structures, and not those methods' own minima or saddles. RPBE has no dispersion term, so can put a state that dispersion binds, as it does a large adsorbed molecule, far too high. Short launches in RPBE start each run, seed its spins, and print the charges of r²SCAN+rVV10's orbitals, which they then hold still. Their energies and forces, of which VASP can warn, aren't used. HSE06's exact exchange is on VASP's coarser grid (PRECFOCK = Fast), which by an estimate puts about 1% of such cases off by 0.02 to 0.05 eV, or over 10% of a small value.", "search": "Paths were searched with the potential PET-MAD (PET-MAD-S 1.6, learned from r²SCAN without spin), with D3(BJ) added. From 2 choices of reacting atoms it relaxed 80 poses with the bonds half made, tried to climb from 6 of them to saddles, and drove the bonds from 26 other starts, and found 3 paths, repeats included. The lowest paths, if any, were then tried in DFT. A lower path, or another reaction altogether, may exist. Any barrier between the gas and the path's start wasn't searched for in DFT. Beside those counts, a second search from 25 new starts, with another learned potential, offered DFT one further path. Paths that begin after some other reaction were refused. That was so for 8 of the first search's tries, so another reaction may come first. The lowest product was also sought by a second search, from new starts. Products with no other broken bond were also sought from every side of the bond. The searches for paths gave DFT none of this step. In a further try DFT led the etchant to the bond along 5 open lines, which PET-MAD had helped to choose. On a line, one of the etchant's atoms was held near points 0.2 Å apart while the rest relaxed roughly, and was then let go. Saddles were sought freely from the humps of any line that ended as asked. Of 5 starts, 2 gave the step's new bonds with no other change, and 3 took the etchant to another atom or bond. The path that is given came from that try.", "clusters": "A value “on a cluster” is the slab's in HSE06-D3(BJ), plus the named method's less HSE06-D3(BJ)'s on H16BrGe9, which is cut from each structure around the reacting atoms, with H on its 15 cut bonds. A gas is its own cluster. Those runs are PySCF's, all-electron and scalar-relativistic (X2C), with density fitting and no counterpoise correction. The functionals are in x2c-TZVPPall with added diffuse functions, and the VV10 and rVV10 terms are evaluated on densities that were converged without them. Whatever the cluster leaves out, such as most of a molecule's binding by dispersion, stays the hybrid's. As a test of the cut, the change from r²SCAN+rVV10 to HSE06-D3(BJ) in the reaction energy differs by 0.00 eV between cluster and slab, or 0% of that value. In six steps of deposition, ωB97M-V's values on a cluster lay a mean 0.07 eV (6%) from its values on the whole slab in our DFT code, mostly binding more, and 0.19 eV (25%) for one adsorption.", "zero_point_terms": "They are harmonic, from the vibrations of 9 atoms at and around the reacting bonds, with all the others held. DFT's are from central differences of 0.03 Å, which soften the turning of an X–H, so that a free H₂'s or HF's reads up to about 200i cm⁻¹. "}, "known_errors": ["For five abstractions of H from silanes and germane by H or Br atoms in the gas, whose measured activation energies are 0.03 to 0.22 eV, r²SCAN+rVV10 and HSE06-D3(BJ) gave no barrier, and CCSD(T) on r²SCAN+rVV10's paths was 67% too low, so all missed our mark. The highest step of one atom's removal didn't predict the measured activation energies of eight whole etches of Si and SiO₂, and missed our mark. Three of those, all by halogens or their atoms, had a stage for which no path to a stable product was found, and the other five were off by 0.8 eV on average (about 80%). These checks, and any counts of repeated searches, are from calculations in our DFT code, another code. The quickest 26 of 28 steps that were searched afresh in both codes had the same sort of outcome, though in one a search found only a part of the path. Their r²SCAN+rVV10 barriers and other energies differed by a mean 0.018 eV (under 2%), and by at most 0.05 eV but for two reaction energies (0.13 and 0.28 eV), whose searches probably found different products. The other 2 weren't compared.", "In a random 44 steps with a whole barrier, a harder search from another seed moved that by a mean 0.04 eV (3%), and lowered no highest saddle by over 0.05 eV, but in two it found only a barrier 0.3 or 0.5 eV (5 or 48%) higher. Of eight with a partial or stray path, it lowered one by 1.05 eV (75% of those barriers' mean). Of 11 with no barrier, it gave a saddle in one. ", "Energies are electronic ones, extrapolated to no smearing, with no zero-point, thermal or entropy terms and no spin–orbit coupling. They hold for this slab and coverage, and the slab's size wasn't varied for this case."], "doubts": ["Semilocal DFT spreads an unpaired electron too widely, which usually lowers a radical's barriers, and can remove them."], "reacting_bonds": {"mechanism_searched": "The radical binds to the reacting Ge atom, and the bond parts. An attack on the bond's other atom is another step.", "site_and_mechanism": "directly", "bonds_to_form": ["Ge49–H81"], "bonds_to_break": ["Ge49–Ge42"]}, "outcome": "No barrier was found along this path. DFT followed it to the reacted state. It starts 0.08 eV below the reactants apart, with the gas's nearest atom 3.2 Å from one of the surface's. The etchant was led in along one line, and was let go 2.0 Å from the atom at which it was aimed. From any point to a later one the energy rose by no more than 0.01 eV. The gas can also stay whole, as the adsorbed complex, and the barrier from that is unknown. A free etchant may well be drawn to another atom first.", "values": [{"quantity": "barrier from the path's start to its end", "definition": "No saddle was found, in r²SCAN+rVV10. The other methods didn't test that.", "eV": {"r²SCAN+rVV10": 0.0}}, {"quantity": "adsorption energy", "definition": "The energy of the adsorbed complex less that of the reactants apart. It's negative where the gas binds, before it reacts. Only places near the reacting sites were searched.", "eV": {"r²SCAN+rVV10": -0.09, "HSE06-D3(BJ)": -0.03, "rev-vdW-DF2": -0.09, "RPBE": 0.09, "ωB97M-V on a cluster": 0.01}, "agreement": "The slab's 3 methods with dispersion agree on the sign, and span 0.06 eV. RPBE, without dispersion, has the opposite sign to r²SCAN+rVV10.", "zero_point_term_to_add_eV": {"r²SCAN+rVV10": 0.03}}, {"quantity": "reaction energy", "definition": "The energy of the path's end less that of the reactants apart. It's negative where the step releases energy. The product is the minimum in which this path ends, and may not be the lowest.", "eV": {"r²SCAN+rVV10": -0.93, "HSE06-D3(BJ)": -0.84, "rev-vdW-DF2": -1.1, "RPBE": -0.69, "ωB97M-V on a cluster": -0.95}, "agreement": "The slab's 3 methods with dispersion agree on the sign, and span 0.26 eV, or 28% of r²SCAN+rVV10's value. RPBE, without dispersion, has the same sign as r²SCAN+rVV10.", "zero_point_term_to_add_eV": {"r²SCAN+rVV10": 0.19}}], "notes": ["A separate search over sites and conformers found no product of this equation alone that lies more than 0.05 eV below this path's."], "states": {"about": "All of these are r²SCAN+rVV10's, unless a key names another method. An atom's number is its place in the cell, and a bonded neighbour is any atom within about 1.3 times the sum of the covalent radii, which at a saddle can be a mere contact. Energies count from the surface before the step, with any arriving gas far away. Stiff vibrations are the harmonic ones above 1300 cm⁻¹, of the atoms around the reacting bonds alone. An atom's moment is that within its Voronoi cell. A slab's gap and edges are those of the whole thin slab at its k-points, surface states and underside included, so they aren't the material's own. Those points omit Γ, so they can overstate even the slab's gap, and serve only to compare states. The dipole is the whole cell's, and is positive where its positive end is on top. Bader's charges are left out where their basins were doubtful, and on a slab with covalent bonds between like atoms, where their signs can mislead. Hirshfeld's are on another scale, and are usually several times smaller. ", "in_order": [{"state": "the surface before the step", "is": "a minimum", "lengths_Å": {"Ge49–Ge42": 2.45}, "bonded_neighbours_Å": {"Ge42": "Ge50 2.45, Ge49 2.45, Ge37 2.46, Ge34 2.47", "Ge49": "Br73 2.30, Ge41 2.45, Ge42 2.45, Ge52 2.52"}, "hirshfeld_charges_e": {"Ge42": -0.01, "Ge49": 0.09}, "gap_eV": {"r²SCAN+rVV10": 1.26, "HSE06-D3(BJ)": 1.64}, "band_edges_from_the_vacuum_eV": {"r²SCAN+rVV10": {"highest_filled": -6.04, "lowest_empty": -4.78}, "HSE06-D3(BJ)": {"highest_filled": -6.3, "lowest_empty": -4.66}}, "dipole_e_Å": -0.91}, {"state": "the arriving gas", "is": "an atom of H", "bonded_neighbours_Å": {"H81": "none"}, "hirshfeld_charges_e": {"H81": 0.0}, "moments_muB": {"molecule": 1.0, "H81": 1.0}}, {"state": "the adsorbed complex", "is": "a minimum off the path, the lowest that was found with the gas whole, which may lie at another site", "energy_eV": -0.09, "lengths_Å": {"H81–Br73": 3.12, "H81–Br76": 3.18}, "bonded_neighbours_Å": {"Br73": "Ge49 2.30", "Br76": "Ge52 2.30", "H81": "none"}, "hirshfeld_charges_e": {"Br73": -0.08, "Br76": -0.08, "H81": -0.03}, "moments_muB": {"cell": 1.0, "H81": 0.93}, "gap_eV": {"r²SCAN+rVV10": 1.26, "HSE06-D3(BJ)": 1.64}, "dipole_e_Å": -0.93}, {"state": "the path's start", "is": "no minimum, but the outer end of the line along which the etchant was led", "energy_eV": -0.08, "lengths_Å": {"Ge49–H81": 4.52, "Ge49–Ge42": 2.45}}, {"state": "the path's end", "is": "a minimum", "energy_eV": -0.93, "lengths_Å": {"Ge49–H81": 1.54, "Ge49–Ge42": 3.43}, "stiff_vibrations_per_cm": [2055], "bonded_neighbours_Å": {"Ge42": "Ge37 2.46, Ge50 2.46, Ge34 2.46", "Ge49": "H81 1.54, Br73 2.31, Ge52 2.47, Ge41 2.48", "H81": "Ge49 1.54"}, "hirshfeld_charges_e": {"Ge42": 0.02, "Ge49": 0.12, "H81": -0.07}, "moments_muB": {"cell": 1.0, "Ge42": 0.48}, "gap_eV": {"r²SCAN+rVV10": 0.43, "HSE06-D3(BJ)": 0.73}, "dipole_e_Å": -0.89}]}, "structures": {"about": "Positions in Å of the reacting groups and the atoms that hold them, with the vacuum along +z. The minima and saddles are r²SCAN+rVV10's. The slab is periodic in its plane, so two bonded atoms may be printed a cell apart.", "the path's start": "Ge34 5.66 8.48 12.71; Ge37 8.49 5.66 12.48; Ge41 4.31 4.18 14.03; Ge42 7.13 7.01 14.03; Ge49 6.18 5.13 15.29; Ge50 9.01 7.96 15.29; Ge52 7.96 3.35 15.29; Br73 5.64 5.67 17.46; H81 5.64 3.07 19.27", "the path's end": "Ge34 5.67 8.50 12.69; Ge37 8.44 5.67 12.51; Ge41 4.35 4.16 14.08; Ge42 7.07 7.00 14.05; Ge49 5.98 4.35 15.94; Ge50 8.97 7.97 15.27; Ge52 8.09 3.23 15.30; Br73 6.03 6.30 17.18; H81 5.48 3.32 16.97"}, "run_times": ["search for the step's paths with the learned potential PET-MAD and D3(BJ), 2 runs (81 atoms): 891 to 2,669 s each on 16 vCPUs (AMD EPYC, Intel Xeon).", "starts for a second search with the learned potential PET-MAD and D3(BJ), 2 runs (81 atoms): 108 to 172 s each on 8 vCPUs (AMD EPYC).", "searches for saddles and their ends with a learned potential, and not DFT, 2 runs (81 atoms): 71 to 102 s each on one shared H100.", "single points on a second search's paths with the learned potential PET-MAD and D3(BJ), 2 runs (81 atoms): 18 to 32 s each on 4 vCPUs (AMD EPYC, Intel Xeon).", "search for the lowest product with the learned potential PET-MAD and D3(BJ) (81 atoms): 93 s on 16 vCPUs (Intel Xeon).", "single points of a molecule or a capped cluster in HSE06-D3(BJ), ωB97M-V, r²SCAN+rVV10, in a triple-zeta basis, in PySCF, 7 runs (25 to 29 atoms): 324 to 1,514 s each on 16 vCPUs (AMD EPYC, Intel Xeon).", "single points of a molecule or a capped cluster in HSE06-D3(BJ), ωB97M-V, r²SCAN+rVV10, in a triple-zeta basis, in PySCF (1 atoms): 7 s on 8 vCPUs (Intel Xeon).", "search for open lines to the bond with the learned potential PET-MAD and D3(BJ) (81 atoms): 106 s on 16 vCPUs (Intel Xeon).", "first guesses at the step's saddles with the learned potential PET-MAD and D3(BJ) (81 atoms): 231 s on 16 vCPUs (AMD EPYC).", "relaxations with a learned potential, and not DFT (81 atoms): 22 s on one shared H100.", "checks of the proposed structures with the learned potential PET-MAD and D3(BJ) (81 atoms): 15 s on 8 vCPUs (Intel Xeon).", "search for an intact product with the learned potential PET-MAD and D3(BJ) (81 atoms): 332 s on 16 vCPUs (AMD EPYC)."]}